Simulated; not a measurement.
{"material": "monolayer ZrS₃ on Ca₂N", "family": "contacts to monolayer semiconductors", "design": {"channel": "ZrS3", "contact": "Ca2N", "face": null}, "system": "monolayer ZrS₃ on Ca₂N", "channel": "ZrS₃", "contact": "Ca₂N", "contact_structure": "rhombohedral", "contact_face": "(0001)", "method": "One unstrained sheet on a slab of the contact, relaxed in r²SCAN+rVV10 by our DFT code, with 0.1 eV of Gaussian smearing, from a structure that the learned potential PET-MAD had chosen and relaxed. The free sheet's HSE06 band edges, with spin–orbit shifts from r²SCAN in VASP, are placed by the electrostatic potential at the sheet's innermost atoms. The values are the cells' weighted mean.", "check_against_measurements": {"summary": "Against published spectra of 18 monolayers on clean conductors (such as those of Bruix et al.), hole barriers were 0.20 eV off (root mean square, and 0.64 at worst), and the change from one channel to another 0.13 eV off, while three monolayer transistors' electron barriers (Xing et al. and Liu et al.) were 0.16 to 0.63 eV under the calculated ones. The change from one contact to another is much less sure: in those spectra it was 0.23 eV off, no better than predicting no change (0.20), and in devices, mostly of thicker flakes that were calculated as one sheet, it was 0.34 eV off against 0.42, a gain that rests on one laboratory's series, with only 5 of 14 large calculated changes measured at half their size or more. One more measured contact gave no result, as its relaxation didn't settle. A later comparison, with one spectrum each of MoSSe, WSSe, PtTe₂, phosphorene, arsenene and PbI₂ (such as that of Sakano et al.), was worse: their hole barriers were 0.38 eV off (0.73 for phosphorene), and a change of channel 0.41 eV, against 0.73 for predicting none. Beyond those, only the dichalcogenides of Mo and W, PtSe₂, InSe and GaSe were compared. The other properties, the metallic compounds and most of the other contacts weren't.", "properties": {"electron barrier": {"bar": "missed, with an error of 0.23 eV in a change of contact in spectra, against 0.20 for predicting no change, though it met the bar in devices and, over all the spectra, for a change of channel", "least_change_taken_as_resolved": "0.45 eV"}, "hole barrier": {"bar": "missed, with an error of 0.23 eV in a change of contact in spectra, against 0.20 for predicting no change, though it met the bar in devices and, over all the spectra, for a change of channel", "least_change_taken_as_resolved": "0.45 eV"}}, "failed": {"a barrier's change between two contacts, against spectra": "an error in a change of 0.23 eV, against a bar of 0.40 and 0.20 for predicting no change, though it beat that against devices"}}, "limits": "This is an ideal, clean and static contact to an undoped sheet, unlike a metal that is evaporated straight onto one. The free sheet's edges are moved rigidly, which leaves out the contact's screening of the gap and the mixing of their states. Barriers read from transistors can be far lower. Only pure Fe, Co and Ni have spin, and no charge density wave is looked for, though a contact's free top layer can relax into one. The sheet can shift one thin slab's work function by up to about 0.3 eV.", "caution": "Some of these results are doubtful; see the notes after them.", "definitions": "The electron barrier is the sheet's conduction edge less the Fermi level, and the hole barrier the Fermi level less its valence edge. The spacing is between the two facing planes of atoms. The work of separation parts the two without letting either relax.", "free_sheet": {"structure": "ZrSe₃ type", "lattice_A": [3.635, 5.155], "ionisation_energy_eV": 6.634, "electron_affinity_eV": 4.61}, "values": {"electron_barrier_eV": 0.418, "hole_barrier_eV": 1.606, "work_function_of_slab_underside_eV": 3.624, "vacuum_level_change_on_adding_sheet_eV": 1.442, "rigid_work_of_separation_J_per_m2": 3.242, "spacing_between_outer_planes_A": 2.329}, "cells": [{"contact_thickness": "2 layers", "contact_strains": [0.0245, -0.0309], "area_A2": 187.36, "weight": 1, "values": {"electron_barrier_eV": 0.418, "hole_barrier_eV": 1.606, "work_function_of_slab_underside_eV": 3.624, "vacuum_level_change_on_adding_sheet_eV": 1.442, "rigid_work_of_separation_J_per_m2": 3.242, "spacing_between_outer_planes_A": 2.329}, "largest_force_eV_per_A": 0.017, "structure_from_learned_potential": {"cell_A": [[3.635, 5.155, 0.0], [-25.443, 15.464, 0.0], [0.0, 0.0, 31.221]], "symbols": ["Zr", "Zr", "S", "S", "S", "S", "S", "S", "Zr", "Zr", "S", "S", "S", "S", "S", "S", "Zr", "Zr", "S", "S", "S", "S", "S", "S", "Zr", "Zr", "S", "S", "S", "S", "S", "S", "Zr", "Zr", "S", "S", "S", "S", "S", "S", "Zr", "Zr", "S", "S", "S", "S", "S", "S", "Zr", "Zr", "S", "S", "S", "S", "S", "S", "Zr", "Zr", "S", "S", "S", "S", "S", "S", "Zr", "Zr", "S", "S", "S", "S", "S", "S", "Zr", "Zr", "S", "S", "S", "S", "S", "S", "Ca", "Ca", "Ca", "Ca", "Ca", "Ca", "Ca", "Ca", "Ca", "Ca", "Ca", "Ca", "Ca", "Ca", "Ca", "Ca", "Ca", "N", "N", "N", "N", "N", "N", "N", "N", "N", "N", "N", "N", "N", "N", "N", "N", "N", "Ca", "Ca", "Ca", "Ca", "Ca", "Ca", "Ca", "Ca", "Ca", "Ca", "Ca", "Ca", "Ca", "Ca", "Ca", "Ca", "Ca", "Ca", "Ca", "Ca", "Ca", "Ca", "Ca", "Ca", "Ca", "Ca", "Ca", "Ca", "Ca", "Ca", "Ca", "Ca", "Ca", "Ca", "N", "N", "N", "N", "N", "N", "N", "N", "N", "N", "N", "N", "N", "N", "N", "N", "N", "Ca", "Ca", "Ca", "Ca", "Ca", "Ca", "Ca", "Ca", "Ca", "Ca", "Ca", "Ca", "Ca", "Ca", "Ca", "Ca", "Ca"], "positions_A": [[-35.995, 29.296, 22.488], [-34.172, 31.876, 19.641], [-36.02, 30.38, 18.338], [-34.22, 30.344, 24.1], [-36.053, 32.985, 18.036], [-34.139, 33.396, 24.094], [-35.982, 31.853, 21.522], [-34.255, 34.45, 20.673], [-32.369, 29.303, 22.598], [-30.517, 31.861, 19.716], [-32.258, 30.77, 18.046], [-30.567, 30.342, 24.172], [-32.325, 33.377, 18.364], [-30.585, 33.427, 24.109], [-32.376, 31.894, 21.536], [-30.458, 34.456, 20.677], [-28.72, 24.129, 22.665], [-26.927, 26.721, 19.78], [-28.822, 25.566, 18.292], [-26.86, 25.155, 24.173], [-28.725, 28.16, 18.4], [-26.922, 28.253, 24.214], [-28.711, 26.729, 21.682], [-26.87, 29.281, 20.811], [-28.735, 29.292, 22.629], [-26.902, 31.862, 19.84], [-28.64, 30.37, 18.437], [-26.921, 30.324, 24.205], [-28.654, 32.917, 18.183], [-26.933, 33.425, 24.182], [-28.756, 31.853, 21.647], [-26.94, 34.449, 20.757], [-25.077, 24.139, 22.543], [-23.287, 26.735, 19.723], [-25.183, 25.284, 18.344], [-23.268, 25.175, 24.11], [-25.084, 27.87, 18.214], [-23.221, 28.239, 24.156], [-25.078, 26.698, 21.615], [-23.344, 29.306, 20.762], [-21.46, 19.0, 22.558], [-19.603, 21.559, 19.735], [-21.364, 20.044, 18.398], [-19.68, 20.045, 24.17], [-21.392, 22.618, 18.057], [-19.644, 23.122, 24.122], [-21.462, 21.555, 21.556], [-19.675, 24.149, 20.685], [-21.45, 24.149, 22.55], [-19.624, 26.732, 19.66], [-21.45, 25.672, 18.073], [-19.646, 25.194, 24.114], [-21.531, 28.256, 18.372], [-19.628, 28.258, 24.106], [-21.431, 26.746, 21.547], [-19.584, 29.308, 20.669], [-17.822, 18.991, 22.678], [-15.988, 21.547, 19.798], [-17.836, 20.404, 18.186], [-15.984, 20.013, 24.221], [-17.714, 23.029, 18.386], [-16.049, 23.128, 24.19], [-17.824, 21.587, 21.636], [-15.925, 24.139, 20.78], [-14.179, 13.814, 22.586], [-12.397, 16.419, 19.691], [-14.287, 15.317, 18.224], [-12.337, 14.848, 24.103], [-14.296, 17.899, 18.386], [-12.345, 17.924, 24.167], [-14.148, 16.42, 21.635], [-12.349, 18.977, 20.75], [-14.179, 18.977, 22.629], [-12.38, 21.563, 19.845], [-14.186, 20.129, 18.404], [-12.344, 19.996, 24.176], [-14.139, 22.68, 18.323], [-12.353, 23.096, 24.211], [-14.199, 21.54, 21.695], [-12.413, 24.146, 20.809], [0.327, 3.57, 15.745], [-0.133, 0.017, 15.812], [-2.354, 5.708, 15.919], [-2.825, 1.972, 15.758], [-5.152, 7.874, 16.13], [-5.534, 4.156, 16.076], [-8.052, 10.036, 16.008], [-8.412, 6.343, 16.145], [-10.791, 12.028, 15.751], [-11.23, 8.482, 15.883], [-13.498, 14.156, 15.842], [-13.967, 10.598, 15.721], [-16.251, 16.312, 16.146], [-16.636, 12.645, 15.943], [-19.152, 18.507, 16.134], [-19.52, 14.811, 16.135], [-22.382, 16.93, 15.981], [-3.611, 3.98, 14.635], [-0.44, 5.505, 14.462], [-6.368, 6.125, 14.805], [-3.176, 7.649, 14.698], [-9.183, 8.254, 14.703], [-5.968, 9.77, 14.786], [-11.981, 10.356, 14.469], [-8.764, 11.876, 14.576], [-14.749, 12.495, 14.473], [-11.546, 13.995, 14.506], [-17.497, 14.599, 14.772], [-17.929, 10.971, 14.646], [-20.306, 16.728, 14.778], [-20.729, 13.099, 14.819], [2.341, 3.38, 14.566], [-23.533, 15.21, 14.663], [-0.869, 1.856, 14.451], [-1.673, 3.805, 13.314], [1.578, 5.271, 13.265], [-4.416, 5.948, 13.556], [-1.24, 7.477, 13.403], [-7.128, 8.035, 13.624], [-3.951, 9.593, 13.62], [-9.907, 10.109, 13.376], [-10.322, 6.497, 13.527], [-12.752, 12.3, 13.261], [-13.155, 8.616, 13.312], [-15.563, 14.466, 13.458], [-15.997, 10.784, 13.333], [-18.276, 16.542, 13.658], [-18.74, 12.919, 13.597], [-21.03, 18.6, 13.504], [-21.466, 14.986, 13.595], [-24.248, 17.094, 13.347], [-23.019, 18.901, 9.509], [-23.447, 15.262, 9.509], [-0.356, 5.559, 9.509], [-0.784, 1.92, 9.509], [-3.136, 7.682, 9.509], [-3.563, 4.043, 9.509], [-5.915, 9.804, 9.509], [-6.343, 6.166, 9.509], [-8.695, 11.927, 9.509], [-9.122, 8.288, 9.509], [-11.474, 14.049, 9.509], [-11.902, 10.411, 9.509], [-17.888, 11.017, 9.509], [-14.681, 12.533, 9.509], [-20.668, 13.14, 9.509], [-17.46, 14.656, 9.509], [-20.24, 16.778, 9.509], [-1.568, 3.841, 8.222], [1.639, 5.357, 8.222], [-4.347, 5.963, 8.222], [-1.14, 7.48, 8.222], [-7.127, 8.086, 8.222], [-3.92, 9.602, 8.222], [-9.906, 10.208, 8.222], [-10.334, 6.57, 8.222], [-12.686, 12.331, 8.222], [-13.113, 8.692, 8.222], [-15.465, 14.454, 8.222], [-15.893, 10.815, 8.222], [-18.244, 16.576, 8.222], [-18.672, 12.938, 8.222], [-21.024, 18.699, 8.222], [-21.452, 15.06, 8.222], [-24.231, 17.183, 8.222], [0.428, 3.639, 7.0], [0.0, 0.0, 7.0], [-2.352, 5.761, 7.0], [-2.779, 2.123, 7.0], [-5.131, 7.884, 7.0], [-5.559, 4.245, 7.0], [-7.911, 10.006, 7.0], [-8.338, 6.368, 7.0], [-10.69, 12.129, 7.0], [-11.118, 8.49, 7.0], [-13.47, 14.252, 7.0], [-13.897, 10.613, 7.0], [-16.249, 16.374, 7.0], [-16.677, 12.735, 7.0], [-19.028, 18.497, 7.0], [-19.456, 14.858, 7.0], [-22.236, 16.98, 7.0]]}, "structure_after_dft": {"cell_A": [[3.635, 5.155, 0.0], [-25.443, 15.464, 0.0], [0.0, 0.0, 31.221]], "symbols": ["Zr", "Zr", "S", "S", "S", "S", "S", "S", "Zr", "Zr", "S", "S", "S", "S", "S", "S", "Zr", "Zr", "S", "S", "S", "S", "S", "S", "Zr", "Zr", "S", "S", "S", "S", "S", "S", "Zr", "Zr", "S", "S", "S", "S", "S", "S", "Zr", "Zr", "S", "S", "S", "S", "S", "S", "Zr", "Zr", "S", "S", "S", "S", "S", "S", "Zr", "Zr", "S", "S", "S", "S", "S", "S", "Zr", "Zr", "S", "S", "S", "S", "S", "S", "Zr", "Zr", "S", "S", "S", "S", "S", "S", "Ca", "Ca", "Ca", "Ca", "Ca", "Ca", "Ca", "Ca", "Ca", "Ca", "Ca", "Ca", "Ca", "Ca", "Ca", "Ca", "Ca", "N", "N", "N", "N", "N", "N", "N", "N", "N", "N", "N", "N", "N", "N", "N", "N", "N", "Ca", "Ca", "Ca", "Ca", "Ca", "Ca", "Ca", "Ca", "Ca", "Ca", "Ca", "Ca", "Ca", "Ca", "Ca", "Ca", "Ca", "Ca", "Ca", "Ca", "Ca", "Ca", "Ca", "Ca", "Ca", "Ca", "Ca", "Ca", "Ca", "Ca", "Ca", "Ca", "Ca", "Ca", "N", "N", "N", "N", "N", "N", "N", "N", "N", "N", "N", "N", "N", "N", "N", "N", "N", "Ca", "Ca", "Ca", "Ca", "Ca", "Ca", "Ca", "Ca", "Ca", "Ca", "Ca", "Ca", "Ca", "Ca", "Ca", "Ca", "Ca"], "positions_A": [[-35.992, 29.292, 22.458], [-34.171, 31.875, 19.624], [-36.012, 30.375, 18.366], [-34.218, 30.34, 24.072], [-36.042, 32.972, 18.037], [-34.136, 33.395, 24.064], [-35.983, 31.858, 21.526], [-34.242, 34.445, 20.65], [-32.365, 29.303, 22.557], [-30.513, 31.853, 19.683], [-32.265, 30.791, 18.046], [-30.557, 30.338, 24.14], [-32.324, 33.38, 18.389], [-30.576, 33.422, 24.075], [-32.37, 31.881, 21.538], [-30.466, 34.454, 20.653], [-28.721, 24.122, 22.615], [-26.925, 26.714, 19.74], [-28.822, 25.586, 18.269], [-26.86, 25.15, 24.132], [-28.727, 28.171, 18.413], [-26.922, 28.249, 24.174], [-28.711, 26.718, 21.667], [-26.872, 29.272, 20.775], [-28.731, 29.288, 22.585], [-26.904, 31.858, 19.806], [-28.644, 30.339, 18.447], [-26.914, 30.322, 24.163], [-28.656, 32.911, 18.175], [-26.93, 33.419, 24.141], [-28.754, 31.854, 21.637], [-26.934, 34.444, 20.727], [-25.08, 24.128, 22.504], [-23.29, 26.723, 19.695], [-25.165, 25.263, 18.363], [-23.271, 25.168, 24.072], [-25.086, 27.847, 18.206], [-23.225, 28.232, 24.118], [-25.082, 26.695, 21.608], [-23.337, 29.294, 20.726], [-21.46, 18.995, 22.516], [-19.609, 21.551, 19.703], [-21.376, 20.028, 18.416], [-19.68, 20.039, 24.134], [-21.398, 22.607, 18.049], [-19.641, 23.113, 24.08], [-21.467, 21.556, 21.549], [-19.67, 24.14, 20.655], [-21.452, 24.141, 22.508], [-19.627, 26.723, 19.626], [-21.456, 25.674, 18.074], [-19.648, 25.185, 24.079], [-21.528, 28.258, 18.382], [-19.627, 28.25, 24.071], [-21.433, 26.728, 21.541], [-19.594, 29.295, 20.641], [-17.824, 18.989, 22.628], [-15.986, 21.532, 19.755], [-17.829, 20.431, 18.156], [-15.983, 20.01, 24.183], [-17.733, 23.03, 18.402], [-16.05, 23.121, 24.147], [-17.825, 21.572, 21.623], [-15.934, 24.133, 20.743], [-14.179, 13.809, 22.546], [-12.395, 16.422, 19.662], [-14.281, 15.326, 18.228], [-12.338, 14.848, 24.07], [-14.288, 17.911, 18.394], [-12.346, 17.925, 24.137], [-14.151, 16.411, 21.627], [-12.353, 18.966, 20.723], [-14.181, 18.969, 22.589], [-12.385, 21.555, 19.816], [-14.183, 20.092, 18.415], [-12.343, 19.998, 24.134], [-14.14, 22.667, 18.315], [-12.361, 23.091, 24.172], [-14.203, 21.538, 21.682], [-12.409, 24.139, 20.776], [0.347, 3.572, 15.755], [-0.102, 0.024, 15.817], [-2.336, 5.707, 15.924], [-2.805, 1.977, 15.763], [-5.131, 7.896, 16.123], [-5.512, 4.163, 16.076], [-8.017, 10.054, 15.999], [-8.387, 6.361, 16.122], [-10.766, 12.039, 15.77], [-11.207, 8.496, 15.897], [-13.483, 14.156, 15.86], [-13.95, 10.596, 15.746], [-16.237, 16.321, 16.128], [-16.624, 12.65, 15.943], [-19.124, 18.522, 16.122], [-19.496, 14.822, 16.111], [-22.348, 16.941, 15.965], [-3.586, 3.989, 14.647], [-0.417, 5.51, 14.477], [-6.342, 6.142, 14.803], [-3.15, 7.659, 14.708], [-9.163, 8.275, 14.712], [-5.945, 9.79, 14.777], [-11.963, 10.37, 14.498], [-8.746, 11.895, 14.59], [-14.724, 12.5, 14.491], [-11.524, 14.004, 14.539], [-17.472, 14.609, 14.768], [-17.906, 10.976, 14.66], [-20.283, 16.741, 14.765], [-20.703, 13.11, 14.809], [2.364, 3.395, 14.585], [-23.51, 15.223, 14.664], [-0.847, 1.866, 14.457], [-1.646, 3.812, 13.329], [1.602, 5.28, 13.285], [-4.388, 5.958, 13.556], [-1.211, 7.481, 13.416], [-7.11, 8.053, 13.614], [-3.924, 9.602, 13.613], [-9.894, 10.13, 13.394], [-10.308, 6.522, 13.522], [-12.726, 12.304, 13.294], [-13.134, 8.631, 13.341], [-15.531, 14.466, 13.464], [-15.966, 10.786, 13.357], [-18.254, 16.551, 13.64], [-18.713, 12.922, 13.586], [-21.012, 18.618, 13.496], [-21.448, 14.997, 13.578], [-24.228, 17.109, 13.358], [-23.019, 18.901, 9.552], [-23.447, 15.262, 9.552], [-0.356, 5.559, 9.552], [-0.784, 1.92, 9.552], [-3.136, 7.682, 9.552], [-3.563, 4.043, 9.552], [-5.915, 9.804, 9.552], [-6.343, 6.166, 9.552], [-8.695, 11.927, 9.552], [-9.122, 8.288, 9.552], [-11.474, 14.049, 9.552], [-11.902, 10.411, 9.552], [-17.888, 11.017, 9.552], [-14.681, 12.533, 9.552], [-20.668, 13.14, 9.552], [-17.46, 14.656, 9.552], [-20.24, 16.778, 9.552], [-1.568, 3.841, 8.231], [1.639, 5.357, 8.231], [-4.347, 5.963, 8.231], [-1.14, 7.48, 8.231], [-7.127, 8.086, 8.231], [-3.92, 9.602, 8.231], [-9.906, 10.208, 8.231], [-10.334, 6.57, 8.231], [-12.686, 12.331, 8.231], [-13.113, 8.692, 8.231], [-15.465, 14.454, 8.231], [-15.893, 10.815, 8.231], [-18.244, 16.576, 8.231], [-18.672, 12.938, 8.231], [-21.024, 18.699, 8.231], [-21.452, 15.06, 8.231], [-24.231, 17.183, 8.231], [0.428, 3.639, 7.046], [0.0, 0.0, 7.046], [-2.352, 5.761, 7.046], [-2.779, 2.123, 7.046], [-5.131, 7.884, 7.046], [-5.559, 4.245, 7.046], [-7.911, 10.006, 7.046], [-8.338, 6.368, 7.046], [-10.69, 12.129, 7.046], [-11.118, 8.49, 7.046], [-13.47, 14.252, 7.046], [-13.897, 10.613, 7.046], [-16.249, 16.374, 7.046], [-16.677, 12.735, 7.046], [-19.028, 18.497, 7.046], [-19.456, 14.858, 7.046], [-22.236, 16.98, 7.046]]}}], "notes_on_the_results": {"notes": ["the contact's top layer has distorted, by up to 0.21 Å, as in a charge density wave that fits this cell or by the sheet's pull, while the slab's bottom was held flat, so the barriers and the step in the vacuum level include any change that this makes in the contact", "a bond in the sheet has changed by over 10%, so the barriers only say where the free sheet's edges would lie"]}, "run_times": ["starting structure from the learned potential PET-MAD (182 atoms): 177 s on 16 vCPUs (AMD EPYC).", "r²SCAN+rVV10 relaxation in our DFT code (182 atoms): 2,127 s on 60 vCPUs (Intel Xeon).", "r²SCAN+rVV10 single point in our DFT code (182 atoms): 737 s on 60 vCPUs (Intel Xeon).", "r²SCAN+rVV10 single points on the whole and its two parts in our DFT code (182 atoms): 900 s on 60 vCPUs (Intel Xeon)."]}